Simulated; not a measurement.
{"formula": "Pr2Pd2O5", "space_group": "P4_2/m", "property": "orbital make-up of the electronic states", "method": {"name": "r²SCAN, with Löwdin's projections of the states", "program": "our DFT code", "known_error": "In our tests on 61 crystals, our DFT code and VASP agreed within 0.05 eV on a centre and 1 point on a share nine times in ten, but another choice of orbitals often changes a share by 10 to 60% of itself, and typically moves a centre by 0.1 eV, or by 0.3 for an early metal's d and 0.7 for a metal's p."}, "notes": ["Our DFT code projects the states on free atoms' orbitals, made orthogonal by Löwdin's method, and our own script averages over energy, so counts and shares are approximate.", "A shell's centre is the mean energy of the middle 80% of its filled states, over all its element's atoms, and its marks are the means around their 10% and 90% points. Its count includes its share of the bonds, so a formally empty shell has one too.", "What a shell has below the lowest energy that is counted, as in the 2s bands of N, O and F, is left out, so its count can be short.", "Energies are from the valence-band top, and states are counted down to −12 eV. A shell may have gaps between its marks, so its centre is a mean and needn't be a level. Weight in a distant band can pull a mark far out, and the centre too.", "The shares of the highest filled and the lowest empty state are means over any states that are degenerate with them. Those within 0.3 eV can differ, since a flatter band nearby can outweigh that state.", "The rest of the states lies in shells that aren't named, such as most elements' outer s, or in no orbital, as between the atoms. Most metals' empty p shells aren't projected on, so their neighbours' counts and shares take in part of that weight.", "The d shell of Pr is wide enough to take in part of the neighbours' states, so its weight in the filled states can be too high.", "The remaining notes are on the crystal's structure and ground state.", "Pr is calculated as trivalent, with its 4f electrons held in the core, so their moment and levels are left out. Its PAW file is pslibrary's, regenerated with an added f projector that was set by agreement with VASP.", "Pr's filled 4f level can really lie above the anions' bands, and narrow the gap greatly.", "In our tests on compounds of Rh, Ir, Pd, Pt or Au with oxygen or a halogen, the gap in r²SCAN was typically 30 to 50% narrower than HSE06's, which may itself be too wide."], "values": {"filled_shells": {"Pr 5d": {"electrons_per_atom": 1.3, "centre_eV": -3.37, "lower_mark_eV": -5.3, "upper_mark_eV": -1.2}, "Pd 4d": {"electrons_per_atom": 8.6, "centre_eV": -2.28, "lower_mark_eV": -5.3, "upper_mark_eV": -0.4}, "O 2p": {"electrons_per_atom": 4.9, "centre_eV": -3.21, "lower_mark_eV": -5.4, "upper_mark_eV": -0.9}}, "shares_within_0.3_eV_of_the_valence_band_top_percent": {"Pd 4d": 62, "O 2p": 28, "Pr 5d": 3, "the rest": 8}, "shares_within_0.3_eV_of_the_conduction_band_bottom_percent": {"Pd 4d": 54, "O 2p": 33, "Pr 5d": 3, "the rest": 10}, "shares_of_the_highest_filled_state_percent": {"Pd 4d": 62, "O 2p": 27, "Pr 5d": 3, "the rest": 9}, "shares_of_the_lowest_empty_state_percent": {"Pd 4d": 57, "O 2p": 27, "Pr 5d": 5, "the rest": 12}}, "structure": {"cell": {"a": 6.655, "c": 5.603}, "sites": [["Pr", "4j", 0.108, 0.2621, 0], ["Pd", "4j", 0.4042, 0.6921, 0], ["O", "2e", 0, 0, 0.25], ["O", "8k", 0.1988, 0.5954, 0.2417]], "relaxed_in": "r²SCAN", "starting_structure": "a guess, made by putting other elements into another crystal's structure, and relaxing or resizing it with learned potentials"}, "ground_state": {"method": "r²SCAN", "program": "our DFT code", "energy_above_hull_meV_per_atom": 0, "magnetic_order_without_4f_moments": "none"}, "run_times": {"this_property": ["Our DFT code, r²SCAN single point with density of states (18 atoms, 80 k-points, 810-point k-mesh for the density of states): 27 s on 16 vCPUs (Intel Xeon)."]}}